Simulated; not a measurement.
{"formula": "Gd5Mo2O12", "space_group": "P1", "property": "band gap", "method": {"name": "HSE06, without phonons or spin–orbit coupling", "program": "dft", "known_error": "In our one test on a magnet of a 4d or 5d metal HSE06's gap was about 2 eV wider than the measured one, and in 44 magnetic insulators of 3d metals it missed by 0.7 eV on average."}, "notes": ["Those differ slightly, which adds to the error of any difference between the runs, and can by itself fail a check.", "The least direct gap is taken within one spin.", "HSE06's band edges were sought on its k-mesh, at points where the ground state's bands lie at or near their edges, and where its own levels pointed to a narrower gap. So a place that symmetry doesn't fix is usually taken from those bands, and is only rough.", "HSE06 with spin–orbit coupling isn't set up here for magnets.", "An atomic sphere holds only a third to three quarters of a 4d or 5d ion's spin.", "Coordinates of k are in the reciprocal axes of the conventional cell.", "The remaining notes are on the crystal's structure and ground state.", "The gap in r²SCAN+U may be too narrow, but a U on Mo or W can also open a gap in a crystal that is really a metal.", "r²SCAN+U can choose the wrong magnetic order, or give one to a crystal that really has none.", "With a U, an order of the d orbitals can distort a crystal far more than it really does."], "caution": "Some of these results are doubtful; see the notes after them.", "values": {"band_gap_eV": 1.59, "gap_type": "indirect", "valence_top_at": "zone-boundary point k = (0.5, 0, −0.5)", "conduction_bottom_at": "zone-boundary point k = (0, 0.5, −0.5)", "least_direct_gap_eV": 1.7, "band_gap_with_spin_orbit_eV": null, "sizes_of_the_largest_moments_within_atomic_spheres_μB": {"Gd": 6.88, "Mo": 0.63}}, "structure": {"cell": {"a": 5.845, "b": 6.864, "c": 7.565, "alpha": 106.05, "beta": 90.11, "gamma": 115.11}, "sites": [["Gd", "1a", 0, 0, 0], ["Gd", "1a", 0.0005, 0.9864, 0.4656], ["Gd", "1a", 0.3074, 0.6113, 0.1365], ["Gd", "1a", 0.6128, 0.2226, 0.2793], ["Gd", "1a", 0.6225, 0.2349, 0.8144], ["Mo", "1a", 0.0944, 0.6101, 0.6397], ["Mo", "1a", 0.5468, 0.6109, 0.6338], ["O", "1a", 0.2115, 0.9195, 0.2139], ["O", "1a", 0.214, 0.9248, 0.7174], ["O", "1a", 0.3116, 0.6107, 0.8372], ["O", "1a", 0.3201, 0.6096, 0.4409], ["O", "1a", 0.4036, 0.2975, 0.06], ["O", "1a", 0.4081, 0.2777, 0.5603], ["O", "1a", 0.7171, 0.9235, 0.2169], ["O", "1a", 0.7402, 0.9443, 0.7242], ["O", "1a", 0.8172, 0.6109, 0.8151], ["O", "1a", 0.8228, 0.6109, 0.4552], ["O", "1a", 0.8991, 0.2955, 0.5571], ["O", "1a", 0.9042, 0.3044, 0.0663]], "relaxed_in": "r²SCAN+U (U = 2.7 eV on Mo)", "starting_structure": "a guess, made by putting other elements into another crystal's structure, and relaxing or resizing it with learned potentials"}, "ground_state": {"method": "r²SCAN+U", "program": "dft", "energy_above_hull_meV_per_atom": 0, "band_gap_eV": 1.43, "magnetic_order": "ferrimagnetic", "kind_of_order_is_decided_in_this_method": false}, "notes_on_the_results": {"notes": ["Both edges belong to the minority spin.", "HSE06 can hold up moments and open a false gap in a compound of a 4d or 5d metal that is really a metal, as many ruthenates and molybdates are.", "The remaining notes are on the crystal's structure and ground state.", "The crystal's structure is within 0.1 Å of space group C2.", "The crystal's relaxation began in space group C2/m with 19 atoms in the primitive cell, and didn't keep that symmetry.", "The magnetic order is undecided, since the lowest states are too close to rank with confidence.", "Against the structure on which the magnetic orders were first compared, the lowest one's relaxation strains the crystal by up to 3.3% and shifts atoms by up to 0.13 Å.", "A U works against bonds between atoms of Mo or W, and favours moments in their place: in our tests with r²SCAN, it removed the pairs of MoO₂'s measured structure, and took the real La₂Mo₂O₇ from 9 to 67 meV per atom above the hull. Here such atoms have moments and lie near enough to bond, so those moments, the structure and any gap may be false."]}, "run_times": {"this_property": ["HSE06 single point with band energies (19 atoms, 36 k-points, bands at 4 k-points, spin-polarised): 2.2 min on 16 vCPUs (AMD EPYC).", "PBEsol+U single point, 2 runs (19 atoms, 12 k-points, spin-polarised): 15 to 16 s each on 4 vCPUs (AMD EPYC).", "PBEsol+U search for the lowest filling of the orbitals (19 atoms, 12 k-points, spin-polarised, light settings): 2.1 min on 4 vCPUs (AMD EPYC).", "HSE06 single point with band energies (19 atoms, 36 k-points, bands at 4 k-points, spin-polarised): 8.2 min on 16 vCPUs (AMD EPYC).", "Together these used 3.0 vCPU-hours."]}}